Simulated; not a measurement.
{"formula": "CmI2Br", "space_group": "C2/m", "property": "band gap", "method": {"name": "HSE06, without phonons or spin–orbit coupling, but for the values that name the coupling", "program": "dft", "known_error": "We have no test on such magnets, and in our tests on four magnetic dioxides of actinides HSE06 missed the measured gap by 0.3 eV on average."}, "notes": ["That is with the moments along c, and is only an estimate, since a magnet's band edges may be other states in the two methods.", "Coordinates of k are in the reciprocal axes of the conventional cell.", "The remaining notes are on the crystal's structure and ground state.", "Nearly all the compounds of Cm from which the hull is built are copies of like elements' compounds, so a missing competing phase is likelier than usual.", "r²SCAN+rVV10 can choose the wrong magnetic order, or give one to a crystal that really has none."], "structure": {"cell": {"a": 7.62, "b": 12.838, "c": 7.333, "beta": 109.54}, "sites": [["Cm", "4g", 0, 0.1635, 0], ["I", "8j", 0.2487, 0.1674, 0.7446], ["Br", "4i", 0.2156, 0, 0.2363]], "relaxed_in": "r²SCAN+rVV10", "starting_structure": "a guess, made by putting other elements into another crystal's structure, with its cell estimated from like compounds, by learned potentials and a fit to DFT's volumes"}, "values": {"band_gap_eV": 3.77, "gap_type": "indirect", "valence_top_at": "zone-boundary point k = (0, 1, 0)", "conduction_bottom_at": "zone-boundary point k = (0.5, 0.5, −0.5)", "least_direct_gap_eV": 3.86, "least_direct_gap_at": "zone-boundary point k = (0, 1, 0)", "band_gap_with_spin_orbit_eV": 3.44}, "ground_state": {"method": "r²SCAN+rVV10", "program": "dft", "energy_above_hull_meV_per_atom": 34, "band_gap_eV": 2.72, "band_gap_with_spin_orbit_eV": 2.39, "magnetic_order": "antiferromagnetic"}, "notes_on_the_results": {"notes": ["The gap with spin–orbit coupling is HSE06's, less the 0.33 eV that the coupling takes from the gap in r²SCAN+rVV10 on this structure."]}, "run_times": {"this_property": ["HSE06 single point with band energies (8 atoms, 3×3×3 k-mesh, bands at 5 k-points, spin-polarised): 3.2 min on 16 vCPUs (Intel Xeon)."]}}